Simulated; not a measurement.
{"formula": "Zr5FeRh2", "space_group": "Pbam", "property": "optical response and colour of a metal", "method": {"name": "r²SCAN", "program": "dft", "known_error": "In our tests on 21 metals, its reflectance near 633 nm missed the measured one by 4 percentage points in the median, but by 19 to 28 in copper, TiN and AuAl₂, and in an earlier test by 38 in VN."}, "notes": ["The spectrum is that of independent particles, without local fields or spin–orbit coupling. The free electrons' damping isn't calculated, but taken as 0.1 eV. The transitions between bands are smeared by 0.1 eV, and their lifetimes, which would smooth peaks and dips, are left out.", "A reflectance is a flat surface's at normal incidence, and the colour is that of its mirror reflection in daylight. They and ε are means over polarisations. The film is free-standing and has that mean ε, and the sunlight is AM1.5G. The sphere is far smaller than the wavelength, and a value for a range is a mean over photon energy.", "The lowest plasmon is taken as the first energy at which ε₁ rises through zero with an ε₂ under 2, or under 5 if that zero is sharp. The strongest peak of energy loss can lie far higher. Over 8 eV ε₁ often grazes zero, so the plasmon can be many eV wide, and another zero could have counted. Its energy hasn't been tested against measurement.", "The remaining notes are on the crystal's structure and ground state.", "r²SCAN puts the magnetic metals Cr, Fe and Co too low in energy beside many of their compounds, so one that has been made can seem unstable, most of all where that element is among its competing phases."], "values": {"unscreened_plasma_energy_of_free_electrons_eV": 2.25, "least_unscreened_plasma_energy_over_polarisations_eV": 1.91, "polarisation_of_plasmon_and_onset": "along c", "lowest_plasmon_eV": 15.23, "interband_onset_eV": null, "reflectance_percent": {"450 nm": 56, "550 nm": 55, "633 nm": 55, "650 nm": 55}, "permittivity_at_633_nm": {"ε1": 3.5, "ε2": 26}, "interband_ε2": {"0.5 eV": 90, "0.75 eV": 61, "1 eV": 39, "1.25 eV": 32, "1.5 eV": 30, "2 eV": 26, "3 eV": 20, "5 eV": 10}, "colour_CIELAB": {"L*": 79, "a*": 0, "b*": 0, "C*": 0}, "sunlight_absorbed_by_an_opaque_piece_percent": 41, "daylight_through_a_10_nm_film_percent": 18, "width_of_hyperbolic_range_eV": 0.0, "absorption_of_a_small_sphere_in_water_um2_per_um3": {"400 to 700 nm": 11, "700 to 1350 nm": 4.5}, "mean_interband_ε2_from_800_to_2500_nm": 47}, "structure": {"cell": {"a": 7.066, "b": 10.21, "c": 4.269}, "sites": [["Zr", "2a", 0, 0, 0], ["Zr", "4g", 0.1478, 0.2982, 0], ["Zr", "4h", 0.1806, 0.5837, 0.5], ["Fe", "2c", 0, 0.5, 0], ["Rh", "4h", 0.073, 0.8487, 0.5]], "relaxed_in": "r²SCAN", "starting_structure": "a calculated one from the Alexandria database"}, "ground_state": {"method": "r²SCAN", "program": "dft", "energy_above_hull_meV_per_atom": 110, "magnetic_order": "none"}, "notes_on_the_results": {"notes": ["The free electrons' plasma energy is 2.25 eV (1.9 along a, 2.2 along b and 2.6 along c). The plasmon is given for light polarised along c, where the crystal conducts best. That polarisation's ε₁ first rises through zero at 1.33 eV, but with an ε₂ of 24 that is too damped to count as a plasmon. The lowest zero that is sharp, or has little loss, is the plasmon at 15.23 eV.", "For light polarised along c, the ε₂ of the transitions between bands is already over 1 at 0.3 eV, the lowest energy that is looked at, so no onset is given. A clear window, in which it stays under 1 just above the plasmon, is looked for only where the plasmon lies under 5 eV.", "At 633 nm, by axis, ε is 4.1 + 29i along a, 2.7 + 31i along b and 3.8 + 17i along c. Depending on the polarisation, it reflects 58% along a, 59% along b and 48% along c, a contrast of 11 points.", "The absorption of a small sphere of it in water has no strong, clear peak between 0.5 and 5 eV, but rises to 52 μm² per μm³ by 5 eV. The sphere's plasmon needs ε₁ near −3.5 and a small ε₂.", "From 0.3 eV, the lowest energy that is looked at, to 1.33 eV, ε₁ is negative for one polarisation and positive for another, and that is the widest of several such stretches. But to count as hyperbolic it has to be larger in size than ε₂ in both, and no such range is 0.05 eV wide. Within that stretch it comes nearest at 0.57 eV, where ε is 18 + 67i along a, 8.0 + 96i along b and −37 + 88i along c."]}, "run_times": {"this_property": ["r²SCAN single point with independent-particle optics (16 atoms, 180 k-points, 45-point k-mesh for the optics, 281 bands, k·p interpolation between the k-points): 4.5 min on 4 vCPUs (Intel Xeon)."]}}